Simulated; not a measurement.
{"formula": "CaSn(H2PO2)6", "space_group": "R-3", "property": "lattice thermal conductivity", "of": {"temperature_K": 600}, "method": {"name": "the phonons' Boltzmann equation with three-phonon, four-phonon and isotope scattering, and wave-like tunnelling between branches, on forces from r²SCAN+rVV10", "program": "The DFT code, phono3py 4.13 and FourPhonon 1.3, with our own scripts for the force constants", "known_error": "In our tests near 300 K, some in PBEsol, crystals that were too anharmonic for this method or had imaginary modes came out at 0.3 to 4 times the measured value."}, "notes": ["An element's sites are numbered in the order in which the structure lists them.", "Wavevectors q are in the reciprocal axes of the conventional cell. After ≡ comes the shortest equivalent one.", "The values leave out spin–orbit coupling.", "The remaining notes are on the crystal's structure and ground state.", "The gap in r²SCAN+rVV10 is typically 20 to 30% too narrow, by our tests."], "caution": "Some of these results are doubtful; see the notes after them.", "values": {"conductivity_W_per_m_K": null}, "structure": {"cell": {"a": 11.644, "c": 9.729}, "sites": [["Ca", "3a", 0, 0, 0], ["Sn", "3b", 0, 0, 0.5], ["H", "18f", 0.0071, 0.3636, 0.9445], ["H", "18f", 0.0375, 0.5123, 0.3157], ["P", "18f", 0.0332, 0.8121, 0.7174], ["O", "18f", 0.0496, 0.8691, 0.8585], ["O", "18f", 0.0581, 0.1654, 0.3819]], "relaxed_in": "r²SCAN+rVV10", "starting_structure": "a measured one from the Crystallography Open Database"}, "ground_state": {"method": "r²SCAN+rVV10", "program": "dft", "energy_above_hull_meV_per_atom": 63, "magnetic_order": "none"}, "notes_on_the_results": {"notes": ["The conductivity isn't settled, since the calculation gives its phonons a mean width of 50.4% of their frequencies, counting none as over 100%, which is too wide for the method, whose limit is 8%. That width may be the method's error, since the crystal has stiff bonds, with phonons up to 2491 cm⁻¹, and where such bonds swing, as in a molecular ion, this method can overstate four-phonon scattering. Without four-phonon scattering, whose calculated rates are unsure once they are so high, the mean width would be 5.9%. The fitted force constants give no imaginary phonon.", "Much of the heat would pass by tunnelling between modes, which this method overestimates in a crystal of weakly bound layers, chains or molecules. The solution itself came to 2.32 W/(m K), as a mean over directions. That and the figures below may be far off, and count as no values. In our tests, crystals that were too anharmonic mostly came out at 0.4 to 0.9 times their measured conductivities, but CuI at 4 times. The force constants were fitted to the forces in 48 randomly displaced supercells, with Born charges found by perturbation theory with r²SCAN.", "By direction, the solution came to 2.37 W/(m K) in the plane of a and b, and 2.21 along c. The lowest isn't settled, since much of it is tunnelling between modes, which this method overestimates across weakly bound layers or chains. The middle principal value, 2.37, may be too high, since 99% of it is tunnelling between modes, which this method overestimates across weakly bound chains or molecules.", "The heat capacity is 2.54 MJ/(m³ K). In displacements as large as classical thermal motion's, the cubic forces are 23% of the harmonic ones. The strongest bonds set that figure, which says little of a loosely held atom. Over all the modes, most of which carry little heat, the phonons' widths are on average 50.4% of their frequencies, and would be 5.9% without four-phonon scattering. Four-phonon collisions make 84% of the scattering of those that carry the heat.", "Half of the heat is carried by phonons below 43 cm⁻¹, and nine tenths below 986, in a spectrum that reaches 2491 and whose widest gap runs from 1256 to 2468. Half is carried by free paths of over 0.20 nm, in modes that hold 1.7% of the heat capacity. Half is carried by phonons that are faster than 1.5 km/s, and half by those that live longer than 0.16 ps. These medians follow whichever modes still carry the heat, so more scattering can raise them.", "By frequency, in steps of 200 cm⁻¹ from zero, the shares of the heat are 69, 8, 8, 0, 8 and 4%, with 2% above 1200. By branch, counted from the lowest at each wavevector, the first 6 carry 27, 12, 14, 1, 1 and 1%, and the other 90 together 44%.", "These are the 8 modes with the largest shares of the heat on this mesh of 135 wavevectors, each with its number of equivalent wavevectors, its frequency, speed and lifetime, and their joint share: branch 3 at q = (1/3, 0, 0), ×6, 34 cm⁻¹, 2.8 km/s, 0.25 ps, 6.6%; branch 2 at q = (1/3, 0, 0), ×6, 24 cm⁻¹, 2.5 km/s, 0.20 ps, 4.3%; branch 1 at q = (1/3, 0, 0), ×6, 17 cm⁻¹, 2.1 km/s, 0.28 ps, 4.3%; branch 1 at q = (0, 1/3, 1/5), ×6, 20 cm⁻¹, 1.5 km/s, 0.55 ps, 3.7%; branch 1 at q = (1/3, 1/3, 1/5), ×6, 35 cm⁻¹, 2.4 km/s, 0.29 ps, 3.6%; branch 1 at q = (2/3, 0, 0), ×6, 29 cm⁻¹, 1.8 km/s, 0.52 ps, 3.5%; branch 3 at q = (1/3, 0, 1/5), ×6, 40 cm⁻¹, 2.9 km/s, 0.12 ps, 2.8%; branch 1 at q = (0, 1/3, 2/5), ×6, 28 cm⁻¹, 1.8 km/s, 0.34 ps, 2.4%. The modes nearest Γ also stand for the longer waves that the mesh misses, so their shares, and those of the lowest frequencies, depend on the mesh. The four-phonon rates are sampled at random, so the lifetime and share of a mode that is scattered mostly that way can be far off.", "It would be 15% higher without four-phonon scattering, the same with one isotope of each element, and the same by relaxation times. Tunnelling between modes gives 99% of it, or 2.3 W/(m K), which is left out of the shares of the heat above. In grains of 100 nm, whose walls scatter every phonon, it is 2.32 W/(m K), or 100% as much. That includes 2.3 W/(m K) of tunnelling, which was calculated again with the walls' scattering added to the modes' widths. Of the heat in those grains, tunnelling aside, half is carried below 44 cm⁻¹ and nine tenths below 986, and the lowest three branches carry 52%. Tunnelling isn't calculated again for the mean values without four-phonon scattering and with one isotope of each element, but is held at 2.3 W/(m K).", "By the fitted force constants, the lowest optical mode at Γ is 58 cm⁻¹, moving the atoms mostly perpendicular to c, with 72% of its kinetic energy on O (69% on O1) and 26% on P; and the lowest mode of the waves that double the cell, at q = (0, 1/2, 1) ≡ (1/2, 1/2, 0), is 30 cm⁻¹, with 35% of its kinetic energy on O (22% on O2 and 12% on O1), 30% on Sn and 29% on P. Under 40 cm⁻¹ the fit can be off by tens of cm⁻¹, and can hide a weak instability. A mode can be low because its atoms are heavy, so these shares needn't show which atom is held most loosely.", "At 600 K its phonons are strongly damped. Heat then also shifts their frequencies, which is left out, and can change the value by a third or more. The widths and the four-phonon share may be too high, and the conductivity too low, since the crystal has stiff bonds, with phonons up to 2491 cm⁻¹, and where such bonds swing, as in a molecular ion, this method can overstate four-phonon scattering. Hydrogen's zero-point motion is large, and its effect on the force constants is left out. In our test, r²SCAN gave LiH 1.5 times its measured conductivity, and NaH 3 times a pressed pellet's.", "A separate calculation of its harmonic spectrum, by frozen waves, found no imaginary mode at its own wavevectors."]}, "run_times": {"this_property": ["Drawing of randomly displaced supercells: 3 s on 4 vCPUs (AMD EPYC).", "r²SCAN+rVV10 single point, 52 runs: from 6 s (96 atoms, 4 k-points) to 37 s (160 atoms, 2×2×2 k-mesh) on 16 vCPUs (AMD EPYC), summing to 13 min.", "r²SCAN DFPT permittivity and Born charges with their ground state (32 atoms, 3×3×3 k-mesh, further k-points of its own for the field's response): 16 s on 16 vCPUs (AMD EPYC).", "phono3py and FourPhonon, phonon Boltzmann transport with three-phonon scattering and randomly sampled four-phonon processes, after a fit of force constants to given forces (32 atoms, 135 three-phonon q-points): 7.4 min on 16 vCPUs (AMD EPYC).", "Together these used 5.4 vCPU-hours."]}}